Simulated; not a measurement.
{"formula": "MnFe5Al6", "space_group": "Cmmm", "property": "surface energy and work function", "of": {"face": "(0 0 1)", "terminations": ["MnFe2, with 3 Al at 1.86 Å beneath it as cut", "3 Al, with 3 Fe at 1.85 Å beneath it as cut"]}, "method": {"name": "r²SCAN on a slab", "program": "dft", "known_error": "In our r²SCAN tests on four faces of Fe and Ni, work functions were 0.25 to 1.0 eV too low, and Fe's mean surface energy matched measurement; other magnets' are untested."}, "notes": ["The slab was started in the crystal's magnetic order, and no other was tried at the face.", "The surface stress is rough: in our test on one face of a metal, it went from 0.8 to 1.9 N/m with the mesh and the thickness.", "The moments are sizes, for each element's outermost atoms, however deep those lie. Each is within a sphere whose radius is about 0.4 of its atom's shortest bond, so a change in that bond at the face changes the value by that alone.", "The cut breaks 38.2 Fe–Al (2.62 to 2.65 Å) and 19.1 Mn–Al (2.63 to 2.64 Å) bonds per nm², for the two new faces together.", "The slab's two sides differ, so its energy and stress are their means, and any pair of numbers is in the order of the terminations.", "The slab is bare and stoichiometric. A learned potential (PET-OMat) chose its cut and starting positions, from which r²SCAN relaxed it, with its middle held. A reconstruction may have been missed, and no other thickness was tried.", "The remaining notes are on the crystal's structure and ground state.", "A non-collinear magnetic order, of which none was calculated, may be lower.", "r²SCAN can give a metal moments that are too large, or that the real one lacks, and can choose the wrong order."], "caution": "The crystal's structure or ground state is in some doubt; see the notes after the results.", "structure": {"cell": {"a": 3.734, "b": 11.231, "c": 7.416}, "sites": [["Mn", "2a", 0, 0, 0], ["Fe", "2d", 0, 0, 0.5], ["Fe", "4i", 0, 0.3313, 0], ["Fe", "4j", 0, 0.3329, 0.5], ["Al", "4l", 0, 0.5, 0.2503], ["Al", "8n", 0, 0.1668, 0.2503]], "relaxed_in": "r²SCAN", "starting_structure": "a calculated one from the Alexandria database", "slab": {"atoms": 24, "thickness_A": 14.8, "surface_cell": {"a": 3.73, "b": 5.92, "gamma": 108.4}}}, "values": {"mean_surface_energy_J_per_m2": 2.4, "work_function_eV": [4.37, 4.53], "mean_tensile_surface_stress_averaged_over_directions_N_per_m": 0.4, "outer_atoms_move_out_from_slab_middle_A": [{"Mn": 0.15, "Fe": -0.1}, {"Al": -0.01}], "moment_within_spheres_of_topmost_atoms_μB": [{"Mn": 4.02, "Fe": 2.85}, {"Mn": 3.01, "Fe": 2.59}], "their_moment_within_spheres_in_the_crystal_μB": [{"Mn": 3.03, "Fe": 2.47}, {"Mn": 3.03, "Fe": 2.52}]}, "ground_state": {"method": "r²SCAN", "program": "dft", "energy_above_hull_meV_per_atom": 0, "magnetic_order": "ferrimagnetic"}, "notes_on_the_results": {"notes": ["The remaining notes are on the crystal's structure and ground state.", "The crystal's relaxation moved far from the starting structure."]}, "run_times": {"this_property": ["The learned potential PET-OMat, first guess at the structure, which DFT may not use (12 atoms): 14 s on 4 vCPUs (AMD EPYC).", "The learned potential PET-OMat, screening and relaxations of candidate slabs, 4 runs: from 40 s (at most 96 atoms, 1 face) to 2.9 min (at most 96 atoms, 13 faces) on 16 vCPUs (AMD EPYC), summing to 6.8 min.", "r²SCAN relaxation in a fixed cell, 2 runs (spin-polarised, cell with vacuum): 88 s (24 atoms, 100 k-points, 5 steps) and 2.5 min (72 atoms, 20 k-points, 6 steps) on 16 vCPUs (Intel Xeon).", "r²SCAN relaxation in a fixed cell (24 atoms, 50 k-points, spin-polarised, cell with vacuum, 5 steps): 1.9 min on 4 vCPUs (Intel Xeon 6975P-C).", "r²SCAN single point, 3 runs (spin-polarised): from 38 s (24 atoms, 120 k-points, cell with vacuum) to 5.6 min (72 atoms, 42 k-points, cell with vacuum) on 16 vCPUs, summing to 7.0 min.", "r²SCAN single point, 2 runs (spin-polarised): 6.2 min (12 atoms, 2,025 k-points) and 8.1 min (24 atoms, 225 k-points, cell with vacuum) on 4 vCPUs.", "r²SCAN single point (12 atoms, 1,440 k-points, spin-polarised): 4 s on one H100 GPU.", "Together these used 5.8 vCPU-hours and 4 s of an H100.", "These runs were for 3 cuts of its faces together."]}}